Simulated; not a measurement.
{"formula": "Hf2ZrB6", "space_group": "P6/mmm", "property": "optical response and colour of a metal", "method": {"name": "r²SCAN", "program": "dft", "known_error": "In our tests on 21 metals, its reflectance near 633 nm missed the measured one by 4 percentage points in the median, but by 19 to 28 in copper, TiN and AuAl₂, and in an earlier test by 38 in VN."}, "notes": ["The spectrum is that of independent particles, without local fields or spin–orbit coupling. The free electrons' damping isn't calculated, but taken as 0.1 eV. The transitions between bands are smeared by 0.1 eV, and their lifetimes, which would smooth peaks and dips, are left out.", "A reflectance is a flat surface's at normal incidence, and the colour is that of its mirror reflection in daylight. They and ε are means over polarisations. The film is free-standing and has that mean ε, and the sunlight is AM1.5G. The sphere is far smaller than the wavelength, and a value for a range is a mean over photon energy.", "The lowest plasmon is taken as the first energy at which ε₁ rises through zero with an ε₂ under 2, or under 5 if that zero is sharp. The strongest peak of energy loss can lie far higher. Over 8 eV ε₁ often grazes zero, so the plasmon can be many eV wide, and another zero could have counted. Its energy hasn't been tested against measurement."], "structure": {"cell": {"a": 3.147, "c": 10.51}, "sites": [["Hf", "2e", 0, 0, 0.3348], ["Zr", "1a", 0, 0, 0], ["B", "2d", "1/3", "2/3", 0.5], ["B", "4h", "1/3", "2/3", 0.17]], "relaxed_in": "r²SCAN", "starting_structure": "a calculated one, made by putting other elements into a structure from the Materials Project or the Crystallography Open Database and relaxing it with the learned potential PET-OMat"}, "values": {"unscreened_plasma_energy_of_free_electrons_eV": 4.67, "least_unscreened_plasma_energy_over_polarisations_eV": 4.5, "polarisation_of_plasmon_and_onset": "none, as they are those of the mean ε", "lowest_plasmon_eV": 21.75, "interband_onset_eV": null, "reflectance_percent": {"450 nm": 51, "550 nm": 51, "633 nm": 53, "650 nm": 54}, "permittivity_at_633_nm": {"ε1": 3.1, "ε2": 22}, "interband_ε2": {"0.5 eV": 17, "0.75 eV": 22, "1 eV": 26, "1.25 eV": 27, "1.5 eV": 26, "2 eV": 21, "3 eV": 14, "5 eV": 8.1}, "colour_CIELAB": {"L*": 77, "a*": 1, "b*": 1, "C*": 1}, "sunlight_absorbed_by_an_opaque_piece_percent": 45, "daylight_through_a_10_nm_film_percent": 22, "width_of_hyperbolic_range_eV": 0.0, "absorption_of_a_small_sphere_in_water_um2_per_um3": {"400 to 700 nm": 14, "700 to 1350 nm": 4.8}, "mean_interband_ε2_from_800_to_2500_nm": 24}, "ground_state": {"method": "r²SCAN", "program": "dft", "energy_above_hull_meV_per_atom": 0, "magnetic_order": "none"}, "notes_on_the_results": {"notes": ["The free electrons' plasma energy is 4.67 eV (4.8 across c and 4.5 along c). The mean ε₁ first rises through zero at 0.81 eV, but with an ε₂ of 27 that is too damped to count as a plasmon. The lowest zero that is sharp, or has little loss, is the plasmon at 21.75 eV.", "Up to 8 eV, the mean ε₂ of the transitions between bands has a local peak of 27 at 1.2 eV. It is already over 1 at 0.3 eV, the lowest energy that is looked at, so no onset is given. A clear window, in which it stays under 1 just above the plasmon, is looked for only where the plasmon lies under 5 eV.", "The absorption of a small sphere of it in water has no strong, clear peak between 0.5 and 5 eV, but rises to 53 μm² per μm³ by 5 eV. The sphere's plasmon needs ε₁ near −3.5 and a small ε₂.", "From 4.53 eV to 5.33 eV, ε₁ is negative for one polarisation and positive for another, and that is the widest of several such stretches. But to count as hyperbolic it has to be larger in size than ε₂ in both, and no such range is 0.05 eV wide. Within that stretch it comes nearest at 5.07 eV, where ε is 1.5 + 7.8i across c and −1.6 + 8.0i along c."]}, "run_times": {"this_property": ["r²SCAN single point with independent-particle optics (9 atoms, 784 k-points, 47 empty bands): 22 min on 4 vCPUs (AMD EPYC)."]}}